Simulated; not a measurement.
{"material": "amorphous Ge₂₇As₂₃Se₄₄S₆", "nominal_atomic_percent": {"As": 23.0, "Ge": 27.0, "S": 6.0, "Se": 44.0}, "how_its_cells_were_made": "A learned potential (a NEP) cooled 6 melts of about 100 atoms (starting temperature 1200 K) at 0.7 K/ps, under 0.3 GPa, and another, PET-MAD, annealed them. VASP, in r²SCAN+rVV10 without spin, then relaxed each glass's atoms and volume at 0 K. The melts were cooled under a load, which was chosen to bring six trial glasses near their measured densities. So fast a quench leaves more disorder than a real glass has, and the composition may really crystallise or unmix.", "cell": "Number 2 of 6. One cell's values scatter about the glass's.", "atoms_in_the_cell": {"As": 24, "Ge": 28, "S": 6, "Se": 45}, "structure": {"method": "A learned potential's quench, last relaxed in r²SCAN+rVV10 by our DFT code.", "cubic_cell_side_angstrom": 14.127, "positions_angstrom": {"As": [[13.26, 2.18, 14.12], [11.58, 12.36, 3.26], [7.79, 3.57, 9.41], [10.76, 8.67, 3.69], [7.81, 4.24, 1.72], [9.3, 6.93, 7.94], [4.08, 9.94, 9.3], [9.46, 5.09, 5.74], [2.52, 7.64, 11.48], [1.74, 9.34, 9.86], [4.05, 9.71, 4.03], [9.84, 10.88, 4.19], [9.58, 0.94, 1.75], [1.12, 12.76, 8.71], [11.9, 11.34, 1.04], [11.85, 8.94, 1.47], [1.24, 7.09, 0.38], [3.31, 1.89, 7.46], [1.27, 10.34, 12.13], [9.05, 2.78, 0.16], [6.78, 7.02, 7.7], [0.26, 7.98, 12.42], [5.89, 4.87, 8.58], [4.72, 12.12, 10.17]], "Ge": [[6.75, 0.01, 7.55], [12.39, 3.2, 7.63], [3.95, 13.03, 13.46], [4.25, 10.87, 7.04], [8.33, 12.43, 9.54], [5.21, 6.34, 3.32], [5.12, 5.44, 10.88], [5.07, 3.14, 0.36], [0.72, 3.18, 5.2], [9.49, 11.23, 0.54], [11.41, 9.72, 8.15], [12.43, 0.91, 11.33], [10.85, 4.35, 10.82], [7.2, 5.98, 5.5], [2.87, 13.61, 3.52], [8.82, 3.14, 7.17], [2.2, 2.21, 2.01], [11.31, 3.85, 0.22], [6.1, 7.08, 0.01], [9.48, 10.1, 11.19], [9.79, 4.28, 3.3], [12.79, 9.13, 4.91], [2.85, 9.09, 0.07], [13.13, 12.84, 9.97], [2.73, 13.66, 10.35], [6.54, 13.66, 0.93], [1.09, 0.79, 7.55], [0.16, 8.59, 1.95]], "S": [[10.06, 12.28, 10.98], [13.96, 2.17, 8.81], [12.22, 0.26, 13.52], [5.65, 4.58, 4.66], [12.91, 4.21, 5.72], [8.83, 5.3, 10.4]], "Se": [[7.26, 7.5, 3.65], [7.1, 0.3, 9.91], [10.65, 1.62, 7.32], [12.12, 5.12, 8.97], [10.51, 2.03, 3.67], [4.56, 13.32, 6.92], [2.27, 4.0, 6.81], [1.12, 0.13, 1.89], [5.9, 7.52, 11.79], [7.34, 0.84, 2.69], [5.51, 0.69, 13.21], [3.41, 1.81, 9.9], [9.35, 9.14, 6.98], [8.17, 10.93, 2.5], [11.59, 5.56, 12.69], [13.4, 11.44, 4.48], [4.0, 1.7, 3.44], [7.45, 10.26, 9.99], [9.19, 9.23, 13.33], [11.63, 5.26, 2.14], [2.66, 3.06, 13.99], [4.54, 12.4, 1.59], [0.32, 0.8, 5.32], [11.08, 8.62, 10.24], [5.91, 9.93, 5.67], [5.97, 3.71, 12.2], [13.18, 8.51, 7.18], [2.39, 10.52, 5.63], [4.47, 5.67, 1.1], [10.3, 2.06, 11.01], [5.37, 9.09, 1.0], [1.86, 13.72, 12.59], [6.94, 1.95, 6.22], [3.41, 7.41, 4.37], [0.98, 4.0, 3.01], [11.87, 12.06, 7.98], [2.75, 5.44, 10.49], [8.56, 12.66, 7.18], [8.22, 12.91, 13.55], [13.08, 11.23, 11.66], [4.86, 11.19, 12.36], [8.31, 6.19, 0.39], [13.97, 2.64, 11.87], [0.15, 7.53, 4.07], [1.7, 10.43, 1.9]]}}, "density": {"method": "The volume that VASP's r²SCAN+rVV10 gave after the learned potential's quench.", "known_error": "It was about 4% under the measured density in 32 chalcogenide glasses and films.", "g_per_cm3": 4.46}, "thermal_conductivity": {"method": "Calculated by the harmonic theory of Allen and Feldman, in r²SCAN+rVV10 without spin, by our plane-wave PAW DFT code. That relaxed the cell's atoms again at its volume, to 0.003 eV/Å, and found its force constants by perturbation theory, at 300 eV and Γ. They were interpolated to 4×4×4 wavevectors. The long-ranged forces of the Born charges are left out in this cell, where the filled and empty levels at that k-point, which may be a defect's, lie within 0.5 eV, and the levels there are smeared by 0.05 eV. A mode's diffusivity sums its couplings to the others by the heat flux, and we gave that sum's delta function a Gaussian's standard deviation of 0.45 meV, which is four spacings of the lower half of the modes. The modes have Bose–Einstein statistics, and the structure is frozen at every temperature. Anharmonicity, the long free paths of sound waves, any electrons' heat and a film's interfaces are left out.", "known_error": "It usually reads low, and it failed its check on changes. For about 35 chalcogenide glasses and films at room temperature, it gave a median of about 0.75 of the measured value, and 0.6 to 1.15 for eight in ten. Most bulk selenides read about 0.7, as did Ge₂Sb₂Te₅, the best-measured film, while one laboratory's films and two Te-rich glasses mostly read high. It followed the changes among bulk Ge–Ga–Se glasses, but among like tellurides it did worse than assuming none. Other temperatures are unchecked, and many such glasses soften or crystallise below 600 K.", "at_300_k_w_per_m_k": 0.161, "along_x_y_and_z_at_300_k_w_per_m_k": [0.161, 0.135, 0.188], "by_temperature_w_per_m_k": {"100 K": 0.144, "150 K": 0.154, "200 K": 0.158, "250 K": 0.16, "300 K": 0.161, "400 K": 0.162, "500 K": 0.163, "600 K": 0.163}}, "run_times": ["r²SCAN+rVV10 relaxation, perturbation theory and Allen–Feldman sums in our DFT code (103 atoms): 1,011 s on 16 vCPUs (AMD EPYC)."]}